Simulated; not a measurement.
{"formula": "ScGa2Al", "space_group": "P4/mmm", "property": "Bader charges", "method": {"name": "r²SCAN, with Bader's analysis of the density", "program": "our DFT code", "known_error": "In our tests on over 100 crystals, our DFT code's and VASP's mean charges of an element differed by 0.01 e in the median, and by about 0.3 e at most, in perchlorates, where our DFT code's match a calculation with all the electrons."}, "notes": ["A Bader charge is not an oxidation state: in a salt it's usually smaller, and in an alloy it also counts how the atoms share the space.", "Our own script averages the atoms' charges, and gives any maximum of the density on a bond between two like atoms of a non-metal or metalloid to those atoms.", "Electrons between the atoms, as in an electride, count as an atom's unless the density has a maximum there."], "structure": {"cell": {"a": 4.085, "c": 4.023}, "sites": [["Sc", "1a", 0, 0, 0], ["Ga", "2e", 0, 0.5, 0.5], ["Al", "1c", 0.5, 0.5, 0]], "relaxed_in": "r²SCAN", "starting_structure": "a calculated one from the Alexandria database"}, "values": {"mean_charges_e": {"Sc": 1.34, "Ga": -0.8, "Al": 0.26}, "mean_basin_volumes_Å3": {"Sc": 11.2, "Ga": 20.2, "Al": 15.5}}, "ground_state": {"method": "r²SCAN", "program": "our DFT code", "energy_above_hull_meV_per_atom": 2, "magnetic_order": "none"}, "run_times": {"this_property": ["Our DFT code, r²SCAN single point with Bader charges (4 atoms, 3,168 k-points): 20 s on 4 vCPUs (Intel Xeon)."]}}